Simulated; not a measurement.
{"formula": "KInP2S7", "space_group": "C2", "property": "elastic stiffness", "method": {"name": "r²SCAN, from the stresses under strains of about 1% with the atoms relaxed, at 0 K", "program": "dft", "known_error": "In our tests of r²SCAN on semiconductors and insulators without moments, the bulk modulus was typically 6% from the measured one (167 crystals), and the shear modulus 4%, mostly too high (57)."}, "notes": ["The constants are the independent ones, in Voigt's notation, with x along a and y in the plane of a and b.", "The first three moduli are a polycrystal's, as Hill's means of Reuss's and Voigt's bounds, and they give the sound speeds and the Debye temperature. The hydrostatic bulk modulus is a single crystal's, in the limit of zero pressure. The minimum conductivity is Cahill's estimate of what vibrations alone would carry in the same solid fully disordered, at high temperature, and isn't the crystal's.", "An elastically stable crystal can still have unstable vibrations.", "The remaining notes are on the crystal's structure and ground state.", "The gap in r²SCAN is typically 20 to 30% too narrow, by our tests."], "caution": "Some of these results are doubtful; see the notes after them.", "values": {"bulk_modulus_GPa": 18.9, "shear_modulus_GPa": 8.4, "young_modulus_GPa": 21.9, "poisson_ratio": 0.31, "elastically_stable": true, "elastic_constants_GPa": {"C11": 65.3, "C12": 15.8, "C13": 7.8, "C22": 45.2, "C23": 6.8, "C33": 22.4, "C44": 4.3, "C55": 2.5, "C66": 15.2, "C15": 3.7, "C25": -0.9, "C35": 1.4, "C46": 0.3}, "density_g_per_cm3": 2.59, "hydrostatic_bulk_modulus_GPa": 16.3, "bulk_modulus_bounds_GPa": [16.3, 21.5], "shear_modulus_bounds_GPa": [5.5, 11.2], "universal_anisotropy_index": 5.5, "bulk_over_shear_modulus": 2.26, "young_moduli_along_x_y_z_GPa": [52.9, 38.4, 20.3], "linear_compressibilities_along_x_y_z_per_TPa": [9.42, 12.2, 39.6], "longitudinal_sound_speed_km_per_s": 3.41, "transverse_sound_speed_km_per_s": 1.8, "mean_sound_speed_km_per_s": 2.01, "debye_temperature_K": 203, "minimum_lattice_thermal_conductivity_W_per_m_K": 0.45}, "measured": ["Measured on KInP2S7 (phase not stated): density 2.686 g/cm³ (single crystal, calculated from X-ray cell)."], "structure": {"cell": {"a": 8.796, "b": 10.097, "c": 6.415, "beta": 98.08}, "sites": [["K", "2a", 0, 0, 0], ["In", "2b", 0, 0.5846, 0.5], ["P", "4c", 0.2003, 0.2471, 0.586], ["S", "2b", 0, 0.1257, 0.5], ["S", "4c", 0.1493, 0.4095, 0.748], ["S", "4c", 0.1726, 0.6248, 0.2072], ["S", "4c", 0.197, 0.772, 0.6721]], "relaxed_in": "r²SCAN", "starting_structure": "a measured one from the Crystallography Open Database"}, "ground_state": {"method": "r²SCAN", "program": "dft", "energy_above_hull_meV_per_atom": 0, "magnetic_order": "none"}, "notes_on_the_results": {"notes": ["The crystal is so anisotropic that its polycrystal's shear modulus, and what follows from that, is only a rough guide."]}, "run_times": {"this_property": ["r²SCAN relaxation in a fixed cell for the elastic constants, 9 runs (11 atoms, 75 k-points): from 13 s (7 steps) to 38 s (9 steps) on 16 vCPUs (AMD EPYC), summing to 3.9 min."]}}